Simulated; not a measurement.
{"formula": "MgAg2ZnGa", "space_group": "P3m1", "property": "Bader charges", "method": {"name": "r²SCAN, with Bader's analysis of the density", "program": "our DFT code", "known_error": "In our tests on over 100 crystals, our DFT code's and VASP's mean charges of an element differed by 0.01 e in the median, and by about 0.3 e at most, in perchlorates, where our DFT code's match a calculation with all the electrons."}, "notes": ["Sites are numbered by element in the order of the structure's list, and are given only where an element's atoms differ by 0.05 e or more.", "A Bader charge is not an oxidation state: in a salt it's usually smaller, and in an alloy it also counts how the atoms share the space.", "Our own script averages the atoms' charges, and gives any maximum of the density on a bond between two like atoms of a non-metal or metalloid to those atoms.", "Electrons between the atoms, as in an electride, count as an atom's unless the density has a maximum there."], "structure": {"cell": {"a": 4.5, "c": 5.22}, "sites": [["Mg", "1a", 0, 0, 0], ["Ag", "1b", "1/3", "2/3", 0.1428], ["Ag", "1c", "2/3", "1/3", 0.8442], ["Zn", "1b", "1/3", "2/3", 0.6334], ["Ga", "1c", "2/3", "1/3", 0.3564]], "relaxed_in": "r²SCAN", "starting_structure": "a calculated one from the Alexandria database"}, "values": {"mean_charges_e": {"Mg": 1.57, "Ag": -0.9, "Zn": 0.18, "Ga": 0.06}, "charges_of_unlike_sites_e": {"Ag1": -0.94, "Ag2": -0.86}, "mean_basin_volumes_Å3": {"Mg": 6.6, "Ag": 23.6, "Zn": 17.6, "Ga": 20.2}}, "ground_state": {"method": "r²SCAN", "program": "our DFT code", "energy_above_hull_meV_per_atom": 69, "magnetic_order": "none"}, "run_times": {"this_property": ["Our DFT code, r²SCAN single point with Bader charges (5 atoms, 1,152 k-points): 23 s on 4 vCPUs (AMD EPYC)."]}}